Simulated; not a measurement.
{"material": "amorphous La₀.₉Y₀.₁O₁.₅ on 4H-SiC", "family": "amorphous insulators on GaN and silicon carbide", "design": {"channel": "4H-SiC", "host": "La", "guest": "Y", "share": 0.1, "nitrogen": 0}, "what": "one periodic stack of partly crystallised La₀.₉Y₀.₁O₁.₅ and 4H-SiC(0001), with two interfaces", "formula": "La31Y3C120H24O63Si120", "method": "Quenched from the melt with the learned potential PET-MAD, and partly relaxed in r²SCAN with the channel's inner planes held. The barriers use this stack's line-up, HSE06 edges for the channel, and dielectric-dependent PBE0 edges for the vibrating glass. The channel is two mirrored halves, whose backs are capped with hydrogen and face each other across a gap.", "check_against_measurements": {"summary": "Barriers for holes were compared with 18 photoemission values from three groups, mostly of simple oxides on GaN. A change of insulator within one group's values was 0.63 eV off, against 1.03 eV for predicting no change, but among the metal oxides alone it was hardly better than predicting no change. Barriers for electrons failed the same check (1.6 eV off, no better than no change), and oxynitrides, the interface's own dipole and the other properties are unchecked.", "properties": {"barrier for holes": {"bar": "missed, with an error in a change of 0.63 eV, where 0.5 was allowed and predicting no change gives 1.03", "least_change_taken_as_resolved": "0.65 eV"}}, "failed": {"barrier for electrons": "an error in a change of 1.63 eV, against a bar of 0.50 and 1.60 for predicting no change"}}, "known_limit": "Against 12 measured cases on GaN and SiC, ten of this method's conduction edges were within about 0.8 eV, as often high as low. MgO's was about 3 eV too low, and that of an oxide of Al and Ti 1.5 eV too high. So a change in the barrier for electrons between insulators was no better than predicting none.", "caveats": ["By our own rule, a cell is partly crystallised if its cations' strongest Bragg peak is over half a perfect crystal's. Glassy ones have 0.15 to 0.4 of it, and some lie between.", "The hybrid's gaps of these glasses can miss those of real films by about 2 eV either way. Silica's is 9.9 eV against a measured 8.9 (Afanas'ev and Stesmans, 2000), and MgO's barriers on GaN are 2.3 eV for holes and 0.1 for electrons, against a measured 1.2 and 2.8 (Supardan and colleagues, 2019)."], "caution": "Some of these results are doubtful; see the notes after them.", "quench_ps": 13.8, "partly_crystallised": true, "strongest_bragg_peak_of_the_cations": 0.525, "barriers_ev": {"electrons": -0.117, "holes": 2.104}, "r2scan_gap_at_one_k_point_ev": 0.889, "largest_force_left_ev_angstrom": 0.417, "structure_from_learned_potential": {"lattice_angstrom": [[9.228, 5.328, 0.0], [-9.228, 5.328, 0.0], [0.0, 0.0, 46.446]], "sites_fractional": [["Si", 0.0043, 0.5028, 0.5907], ["Si", 0.1668, 0.8352, 0.5894], ["Si", 1.0, 0.001, 0.5879], ["Si", 0.1687, 0.3337, 0.5919], ["Si", 0.3357, 0.6639, 0.5921], ["Si", 0.3376, 0.1684, 0.5909], ["Si", 0.5055, 0.5004, 0.5899], ["Si", 0.6672, 0.8322, 0.5855], ["Si", 0.5016, 0.9982, 0.5908], ["Si", 0.6712, 0.3344, 0.5917], ["Si", 0.8374, 0.673, 0.5899], ["Si", 0.834, 0.166, 0.5892], ["C", 0.1712, 0.6688, 0.577], ["C", 0.3359, 0.0009, 0.5767], ["C", 0.17, 0.1687, 0.5767], ["C", 0.3359, 0.4993, 0.5773], ["C", 0.4987, 0.8311, 0.5764], ["C", 0.5042, 0.3333, 0.5768], ["C", 0.669, 0.6665, 0.5753], ["C", 0.8335, 0.0005, 0.5747], ["C", 0.6672, 0.1667, 0.5767], ["C", 0.8361, 0.5027, 0.5773], ["C", 0.0022, 0.8354, 0.5752], ["C", 0.0024, 0.3342, 0.5768], ["Si", 0.1676, 0.6669, 0.5363], ["Si", 0.3339, 0.0004, 0.5362], ["Si", 0.1678, 0.1677, 0.5361], ["Si", 0.3332, 0.4996, 0.5365], ["Si", 0.4991, 0.8326, 0.5357], ["Si", 0.5007, 0.333, 0.5362], ["Si", 0.6669, 0.6664, 0.5352], ["Si", 0.8331, 0.0, 0.5348], ["Si", 0.6664, 0.1671, 0.5362], ["Si", 0.8336, 0.5002, 0.5365], ["Si", 0.0005, 0.8334, 0.5353], ["Si", 0.0007, 0.3337, 0.5363], ["C", 0.1667, 0.5, 0.5224], ["C", 0.3333, 0.8333, 0.5224], ["C", 0.1667, 1.0, 0.5224], ["C", 0.3333, 0.3333, 0.5224], ["C", 0.5, 0.6667, 0.5224], ["C", 0.5, 0.1667, 0.5224], ["C", 0.6667, 0.5, 0.5224], ["C", 0.8333, 0.8333, 0.5224], ["C", 0.6667, 1.0, 0.5224], ["C", 0.8333, 0.3333, 0.5224], ["C", 0.0, 0.6667, 0.5224], ["C", 0.0, 0.1667, 0.5224], ["Si", 0.1667, 0.5, 0.4816], ["Si", 0.3333, 0.8333, 0.4816], ["Si", 0.1667, 1.0, 0.4816], ["Si", 0.3333, 0.3333, 0.4816], ["Si", 0.5, 0.6667, 0.4816], ["Si", 0.5, 0.1667, 0.4816], ["Si", 0.6667, 0.5, 0.4816], ["Si", 0.8333, 0.8333, 0.4816], ["Si", 0.6667, 1.0, 0.4816], ["Si", 0.8333, 0.3333, 0.4816], ["Si", 0.0, 0.6667, 0.4816], ["Si", 0.0, 0.1667, 0.4816], ["C", 0.1667, 0.6667, 0.468], ["C", 0.3333, 0.0, 0.468], ["C", 0.1667, 0.1667, 0.468], ["C", 0.3333, 0.5, 0.468], ["C", 0.5, 0.8333, 0.468], ["C", 0.5, 0.3333, 0.468], ["C", 0.6667, 0.6667, 0.468], ["C", 0.8333, 0.0, 0.468], ["C", 0.6667, 0.1667, 0.468], ["C", 0.8333, 0.5, 0.468], ["C", 0.0, 0.8333, 0.468], ["C", 0.0, 0.3333, 0.468], ["Si", 0.1667, 0.6667, 0.4274], ["Si", 0.3333, 0.0, 0.4274], ["Si", 0.1667, 0.1667, 0.4274], ["Si", 0.3333, 0.5, 0.4274], ["Si", 0.5, 0.8333, 0.4274], ["Si", 0.5, 0.3333, 0.4274], ["Si", 0.6667, 0.6667, 0.4274], ["Si", 0.8333, 0.0, 0.4274], ["Si", 0.6667, 0.1667, 0.4274], ["Si", 0.8333, 0.5, 0.4274], ["Si", 0.0, 0.8333, 0.4274], ["Si", 0.0, 0.3333, 0.4274], ["C", 1.0, 0.5, 0.414], ["C", 0.1667, 0.8333, 0.414], ["C", 0.0, 0.0, 0.414], ["C", 0.1667, 0.3333, 0.414], ["C", 0.3333, 0.6667, 0.414], ["C", 0.3333, 0.1667, 0.414], ["C", 0.5, 0.5, 0.414], ["C", 0.6667, 0.8333, 0.414], ["C", 0.5, 1.0, 0.414], ["C", 0.6667, 0.3333, 0.414], ["C", 0.8333, 0.6667, 0.414], ["C", 0.8333, 0.1667, 0.414], ["Si", 1.0, 0.5, 0.3732], ["Si", 0.1667, 0.8333, 0.3732], ["Si", 0.0, 0.0, 0.3732], ["Si", 0.1667, 0.3333, 0.3732], ["Si", 0.3333, 0.6667, 0.3732], ["Si", 0.3333, 0.1667, 0.3732], ["Si", 0.5, 0.5, 0.3732], ["Si", 0.6667, 0.8333, 0.3732], ["Si", 0.5, 1.0, 0.3732], ["Si", 0.6667, 0.3333, 0.3732], ["Si", 0.8333, 0.6667, 0.3732], ["Si", 0.8333, 0.1667, 0.3732], ["C", 0.1667, 0.6667, 0.3596], ["C", 0.3333, 0.0, 0.3596], ["C", 0.1667, 0.1667, 0.3596], ["C", 0.3333, 0.5, 0.3596], ["C", 0.5, 0.8333, 0.3596], ["C", 0.5, 0.3333, 0.3596], ["C", 0.6667, 0.6667, 0.3596], ["C", 0.8333, 0.0, 0.3596], ["C", 0.6667, 0.1667, 0.3596], ["C", 0.8333, 0.5, 0.3596], ["C", 0.0, 0.8333, 0.3596], ["C", 0.0, 0.3333, 0.3596], ["H", 0.1667, 0.6667, 0.3366], ["H", 0.3333, 0.0, 0.3366], ["H", 0.1667, 0.1667, 0.3366], ["H", 0.3333, 0.5, 0.3366], ["H", 0.5, 0.8333, 0.3366], ["H", 0.5, 0.3333, 0.3366], ["H", 0.6667, 0.6667, 0.3366], ["H", 0.8333, 0.0, 0.3366], ["H", 0.6667, 0.1667, 0.3366], ["H", 0.8333, 0.5, 0.3366], ["H", 0.0, 0.8333, 0.3366], ["H", 0.0, 0.3333, 0.3366], ["Si", 0.0085, 0.506, 0.9989], ["Si", 0.1663, 0.836, 0.9982], ["Si", 0.9996, 0.0037, 0.9986], ["Si", 0.169, 0.3404, 0.0007], ["Si", 0.3408, 0.6676, 0.0001], ["Si", 0.3285, 0.1662, 0.0], ["Si", 0.4978, 0.4929, 0.001], ["Si", 0.6671, 0.8333, 0.0009], ["Si", 0.5008, 0.9996, 0.0], ["Si", 0.6639, 0.3295, 1.0], ["Si", 0.8295, 0.662, 0.9983], ["Si", 0.8378, 0.1729, 0.9994], ["C", 0.1725, 0.6719, 0.0126], ["C", 0.3325, 0.0005, 0.0127], ["C", 0.1644, 0.1686, 0.0133], ["C", 0.336, 0.5013, 0.0145], ["C", 0.502, 0.8349, 0.014], ["C", 0.4984, 0.3284, 0.0141], ["C", 0.6661, 0.6643, 0.0131], ["C", 0.8346, 0.0029, 0.0128], ["C", 0.6679, 0.1662, 0.0133], ["C", 0.8347, 0.499, 0.0121], ["C", 0.9974, 0.8332, 0.0115], ["C", 0.0019, 0.3378, 0.0136], ["Si", 0.1678, 0.6678, 0.0537], ["Si", 0.333, 0.9998, 0.0538], ["Si", 0.1659, 0.1668, 0.0541], ["Si", 0.3337, 0.5003, 0.0546], ["Si", 0.5002, 0.8336, 0.0544], ["Si", 0.4996, 0.3321, 0.0545], ["Si", 0.6669, 0.6662, 0.054], ["Si", 0.8339, 0.0008, 0.0539], ["Si", 0.667, 0.1666, 0.0541], ["Si", 0.8337, 0.4999, 0.0536], ["Si", 0.9994, 0.8332, 0.0533], ["Si", 0.0001, 0.3342, 0.0542], ["C", 0.1667, 0.5, 0.0676], ["C", 0.3333, 0.8333, 0.0676], ["C", 0.1667, 1.0, 0.0676], ["C", 0.3333, 0.3333, 0.0676], ["C", 0.5, 0.6667, 0.0676], ["C", 0.5, 0.1667, 0.0676], ["C", 0.6667, 0.5, 0.0676], ["C", 0.8333, 0.8333, 0.0676], ["C", 0.6667, 1.0, 0.0676], ["C", 0.8333, 0.3333, 0.0676], ["C", 0.0, 0.6667, 0.0676], ["C", 0.0, 0.1667, 0.0676], ["Si", 0.1667, 0.5, 0.1084], ["Si", 0.3333, 0.8333, 0.1084], ["Si", 0.1667, 1.0, 0.1084], ["Si", 0.3333, 0.3333, 0.1084], ["Si", 0.5, 0.6667, 0.1084], ["Si", 0.5, 0.1667, 0.1084], ["Si", 0.6667, 0.5, 0.1084], ["Si", 0.8333, 0.8333, 0.1084], ["Si", 0.6667, 1.0, 0.1084], ["Si", 0.8333, 0.3333, 0.1084], ["Si", 0.0, 0.6667, 0.1084], ["Si", 0.0, 0.1667, 0.1084], ["C", 0.1667, 0.6667, 0.122], ["C", 0.3333, 0.0, 0.122], ["C", 0.1667, 0.1667, 0.122], ["C", 0.3333, 0.5, 0.122], ["C", 0.5, 0.8333, 0.122], ["C", 0.5, 0.3333, 0.122], ["C", 0.6667, 0.6667, 0.122], ["C", 0.8333, 0.0, 0.122], ["C", 0.6667, 0.1667, 0.122], ["C", 0.8333, 0.5, 0.122], ["C", 0.0, 0.8333, 0.122], ["C", 0.0, 0.3333, 0.122], ["Si", 0.1667, 0.6667, 0.1626], ["Si", 0.3333, 0.0, 0.1626], ["Si", 0.1667, 0.1667, 0.1626], ["Si", 0.3333, 0.5, 0.1626], ["Si", 0.5, 0.8333, 0.1626], ["Si", 0.5, 0.3333, 0.1626], ["Si", 0.6667, 0.6667, 0.1626], ["Si", 0.8333, 0.0, 0.1626], ["Si", 0.6667, 0.1667, 0.1626], ["Si", 0.8333, 0.5, 0.1626], ["Si", 0.0, 0.8333, 0.1626], ["Si", 0.0, 0.3333, 0.1626], ["C", 1.0, 0.5, 0.1761], ["C", 0.1667, 0.8333, 0.1761], ["C", 0.0, 0.0, 0.1761], ["C", 0.1667, 0.3333, 0.1761], ["C", 0.3333, 0.6667, 0.1761], ["C", 0.3333, 0.1667, 0.1761], ["C", 0.5, 0.5, 0.1761], ["C", 0.6667, 0.8333, 0.1761], ["C", 0.5, 1.0, 0.1761], ["C", 0.6667, 0.3333, 0.1761], ["C", 0.8333, 0.6667, 0.1761], ["C", 0.8333, 0.1667, 0.1761], ["Si", 1.0, 0.5, 0.2168], ["Si", 0.1667, 0.8333, 0.2168], ["Si", 0.0, 0.0, 0.2168], ["Si", 0.1667, 0.3333, 0.2168], ["Si", 0.3333, 0.6667, 0.2168], ["Si", 0.3333, 0.1667, 0.2168], ["Si", 0.5, 0.5, 0.2168], ["Si", 0.6667, 0.8333, 0.2168], ["Si", 0.5, 1.0, 0.2168], ["Si", 0.6667, 0.3333, 0.2168], ["Si", 0.8333, 0.6667, 0.2168], ["Si", 0.8333, 0.1667, 0.2168], ["C", 0.1667, 0.6667, 0.2304], ["C", 0.3333, 0.0, 0.2304], ["C", 0.1667, 0.1667, 0.2304], ["C", 0.3333, 0.5, 0.2304], ["C", 0.5, 0.8333, 0.2304], ["C", 0.5, 0.3333, 0.2304], ["C", 0.6667, 0.6667, 0.2304], ["C", 0.8333, 0.0, 0.2304], ["C", 0.6667, 0.1667, 0.2304], ["C", 0.8333, 0.5, 0.2304], ["C", 0.0, 0.8333, 0.2304], ["C", 0.0, 0.3333, 0.2304], ["H", 0.1667, 0.6667, 0.2535], ["H", 0.3333, 0.0, 0.2535], ["H", 0.1667, 0.1667, 0.2535], ["H", 0.3333, 0.5, 0.2535], ["H", 0.5, 0.8333, 0.2535], ["H", 0.5, 0.3333, 0.2535], ["H", 0.6667, 0.6667, 0.2535], ["H", 0.8333, 0.0, 0.2535], ["H", 0.6667, 0.1667, 0.2535], ["H", 0.8333, 0.5, 0.2535], ["H", 0.0, 0.8333, 0.2535], ["H", 0.0, 0.3333, 0.2535], ["La", 0.844, 0.4519, 0.933], ["La", 0.3076, 0.9416, 0.7303], ["O", 0.0513, 0.8496, 0.7313], ["O", 0.9591, 0.3668, 0.7424], ["O", 0.6185, 0.5654, 0.8366], ["O", 0.4, 0.9388, 0.7777], ["O", 0.5254, 0.5076, 0.6243], ["La", 0.0442, 0.0596, 0.7239], ["O", 0.8195, 0.6481, 0.9623], ["O", 0.3931, 0.6622, 0.8324], ["O", 0.489, 0.4709, 0.9665], ["O", 0.5027, 0.998, 0.9645], ["O", 0.2199, 0.8188, 0.842], ["O", 0.5443, 0.3854, 0.7824], ["O", 0.2286, 0.6885, 0.7145], ["O", 0.6783, 0.334, 0.6269], ["O", 0.2352, 0.4915, 0.7823], ["O", 0.8093, 0.972, 0.7455], ["La", 0.9706, 0.6025, 0.7296], ["La", 0.1621, 0.2209, 0.9326], ["O", 0.1622, 0.8408, 0.9624], ["La", 0.7776, 0.596, 0.7984], ["La", 0.0004, 0.6634, 0.8626], ["O", 0.8452, 0.184, 0.9639], ["O", 0.1471, 0.324, 0.6911], ["La", 0.9699, 0.319, 0.6587], ["O", 0.3605, 0.6676, 0.9648], ["La", 0.532, 0.6311, 0.9344], ["O", 0.9689, 0.971, 0.6799], ["O", 0.757, 0.1108, 0.6808], ["O", 0.0571, 0.66, 0.9085], ["O", 0.0531, 0.2228, 0.8814], ["O", 0.0037, 0.6055, 0.7835], ["La", 0.6673, 0.7248, 0.7261], ["La", 0.7433, 0.7794, 0.8651], ["O", 0.9582, 0.5339, 0.6805], ["O", 0.6295, 0.6938, 0.7785], ["O", 0.0023, 0.0132, 0.9625], ["La", 0.4666, 0.1614, 0.9322], ["La", 0.5419, 0.1745, 0.8008], ["O", 0.3114, 0.1626, 0.9645], ["O", 0.9856, 0.9986, 0.6224], ["La", 0.9639, 0.3669, 0.7961], ["O", 0.8319, 0.1511, 0.6237], ["La", 0.196, 0.7069, 0.6597], ["Y", 0.2546, 0.7381, 0.9349], ["Y", 0.4339, 0.5077, 0.8042], ["O", 0.1706, 0.3364, 0.6271], ["La", 0.5037, 0.3416, 0.7299], ["La", 0.532, 0.1415, 0.6623], ["La", 0.4418, 0.8933, 0.8649], ["O", 0.7233, 0.2321, 0.9034], ["La", 0.7533, 0.1507, 0.7308], ["O", 0.0501, 0.4689, 0.8478], ["La", 0.2165, 0.4769, 0.7317], ["O", 0.7622, 0.5668, 0.891], ["O", 0.3734, 0.6622, 0.9006], ["O", 0.3827, 0.3085, 0.9039], ["O", 0.837, 0.6933, 0.6243], ["O", 0.3386, 0.1657, 0.6261], ["La", 0.959, 0.8276, 0.93], ["O", 0.7449, 0.8456, 0.9119], ["La", 0.8429, 0.224, 0.8614], ["O", 0.3218, 0.3304, 0.838], ["O", 0.9998, 0.8899, 0.8791], ["O", 0.3394, 0.6611, 0.6274], ["La", 0.7442, 0.5402, 0.6613], ["O", 0.2772, 0.1483, 0.7362], ["O", 0.1743, 0.3581, 0.9657], ["O", 0.543, 0.1442, 0.7177], ["O", 0.1556, 0.8394, 0.6246], ["O", 0.4405, 0.5224, 0.719], ["O", 0.6537, 0.3183, 0.9644], ["O", 0.0152, 0.5095, 0.6255], ["O", 0.4028, 0.9428, 0.9101], ["O", 0.2887, 0.9516, 0.6775], ["La", 0.2529, 0.4744, 0.8675], ["La", 0.2542, 0.7226, 0.8005], ["O", 0.7653, 0.3848, 0.825], ["O", 0.6913, 0.9691, 0.8495], ["O", 0.8863, 0.841, 0.8213], ["La", 0.7674, 0.9227, 0.6513], ["La", 0.3845, 0.466, 0.6628], ["La", 0.1059, 0.0907, 0.8462], ["O", 0.6645, 0.8318, 0.9657], ["O", 0.7395, 0.5568, 0.7214], ["O", 0.7365, 0.156, 0.783], ["O", 0.509, 0.3479, 0.6777], ["La", 0.5602, 0.3667, 0.8655], ["O", 0.6415, 0.6999, 0.6756], ["O", 0.0291, 0.5222, 0.9637], ["O", 0.5013, 0.1312, 0.8487], ["La", 0.6924, 0.0148, 0.9341], ["Y", 0.1508, 0.0108, 0.6512], ["La", 0.7593, 0.9469, 0.798], ["O", 0.5025, 0.9868, 0.6254], ["O", 0.9666, 0.1593, 0.8196]]}, "structure_after_r2scan": {"lattice_angstrom": [[9.228, 5.328, 0.0], [-9.228, 5.328, 0.0], [0.0, 0.0, 46.446]], "sites_fractional": [["Si", 0.0015, 0.5023, 0.5906], ["Si", 0.1654, 0.8331, 0.59], ["Si", 0.9985, 0.9974, 0.5881], ["Si", 0.1633, 0.3293, 0.5916], ["Si", 0.3315, 0.6607, 0.5926], ["Si", 0.334, 0.1668, 0.5912], ["Si", 0.5022, 0.4999, 0.5901], ["Si", 0.6647, 0.8305, 0.5804], ["Si", 0.5001, 0.9983, 0.5913], ["Si", 0.669, 0.3322, 0.5918], ["Si", 0.837, 0.6728, 0.5896], ["Si", 0.8308, 0.1645, 0.589], ["C", 0.1694, 0.6675, 0.5772], ["C", 0.3342, 0.9999, 0.5773], ["C", 0.1667, 0.1658, 0.5768], ["C", 0.3325, 0.497, 0.5776], ["C", 0.4965, 0.8296, 0.5771], ["C", 0.5016, 0.3324, 0.5775], ["C", 0.667, 0.665, 0.5751], ["C", 0.8322, 0.9987, 0.5749], ["C", 0.6651, 0.1654, 0.5767], ["C", 0.8335, 0.5014, 0.5775], ["C", 0.0017, 0.8339, 0.5751], ["C", 0.9991, 0.3329, 0.5769], ["Si", 0.1671, 0.6664, 0.5364], ["Si", 0.3336, 0.0006, 0.5365], ["Si", 0.1675, 0.1668, 0.5362], ["Si", 0.3322, 0.4988, 0.5366], ["Si", 0.4982, 0.8324, 0.5352], ["Si", 0.4998, 0.3324, 0.5365], ["Si", 0.6666, 0.6656, 0.5345], ["Si", 0.8336, 0.0003, 0.5342], ["Si", 0.6659, 0.1673, 0.5362], ["Si", 0.8335, 0.5, 0.5365], ["Si", 0.001, 0.8332, 0.5354], ["Si", 0.0, 0.3339, 0.5363], ["C", 0.1667, 0.5, 0.5224], ["C", 0.3333, 0.8333, 0.5224], ["C", 0.1667, 1.0, 0.5224], ["C", 0.3333, 0.3333, 0.5224], ["C", 0.5, 0.6667, 0.5224], ["C", 0.5, 0.1667, 0.5224], ["C", 0.6667, 0.5, 0.5224], ["C", 0.8333, 0.8333, 0.5224], ["C", 0.6667, 1.0, 0.5224], ["C", 0.8333, 0.3333, 0.5224], ["C", 0.0, 0.6667, 0.5224], ["C", 0.0, 0.1667, 0.5224], ["Si", 0.1667, 0.5, 0.4816], ["Si", 0.3333, 0.8333, 0.4816], ["Si", 0.1667, 1.0, 0.4816], ["Si", 0.3333, 0.3333, 0.4816], ["Si", 0.5, 0.6667, 0.4816], ["Si", 0.5, 0.1667, 0.4816], ["Si", 0.6667, 0.5, 0.4816], ["Si", 0.8333, 0.8333, 0.4816], ["Si", 0.6667, 1.0, 0.4816], ["Si", 0.8333, 0.3333, 0.4816], ["Si", 0.0, 0.6667, 0.4816], ["Si", 0.0, 0.1667, 0.4816], ["C", 0.1667, 0.6667, 0.468], ["C", 0.3333, 0.0, 0.468], ["C", 0.1667, 0.1667, 0.468], ["C", 0.3333, 0.5, 0.468], ["C", 0.5, 0.8333, 0.468], ["C", 0.5, 0.3333, 0.468], ["C", 0.6667, 0.6667, 0.468], ["C", 0.8333, 0.0, 0.468], ["C", 0.6667, 0.1667, 0.468], ["C", 0.8333, 0.5, 0.468], ["C", 0.0, 0.8333, 0.468], ["C", 0.0, 0.3333, 0.468], ["Si", 0.1667, 0.6667, 0.4274], ["Si", 0.3333, 0.0, 0.4274], ["Si", 0.1667, 0.1667, 0.4274], ["Si", 0.3333, 0.5, 0.4274], ["Si", 0.5, 0.8333, 0.4274], ["Si", 0.5, 0.3333, 0.4274], ["Si", 0.6667, 0.6667, 0.4274], ["Si", 0.8333, 0.0, 0.4274], ["Si", 0.6667, 0.1667, 0.4274], ["Si", 0.8333, 0.5, 0.4274], ["Si", 0.0, 0.8333, 0.4274], ["Si", 0.0, 0.3333, 0.4274], ["C", 1.0, 0.5, 0.414], ["C", 0.1667, 0.8333, 0.414], ["C", 0.0, 0.0, 0.414], ["C", 0.1667, 0.3333, 0.414], ["C", 0.3333, 0.6667, 0.414], ["C", 0.3333, 0.1667, 0.414], ["C", 0.5, 0.5, 0.414], ["C", 0.6667, 0.8333, 0.414], ["C", 0.5, 1.0, 0.414], ["C", 0.6667, 0.3333, 0.414], ["C", 0.8333, 0.6667, 0.414], ["C", 0.8333, 0.1667, 0.414], ["Si", 1.0, 0.5, 0.3732], ["Si", 0.1667, 0.8333, 0.3732], ["Si", 0.0, 0.0, 0.3732], ["Si", 0.1667, 0.3333, 0.3732], ["Si", 0.3333, 0.6667, 0.3732], ["Si", 0.3333, 0.1667, 0.3732], ["Si", 0.5, 0.5, 0.3732], ["Si", 0.6667, 0.8333, 0.3732], ["Si", 0.5, 1.0, 0.3732], ["Si", 0.6667, 0.3333, 0.3732], ["Si", 0.8333, 0.6667, 0.3732], ["Si", 0.8333, 0.1667, 0.3732], ["C", 0.1667, 0.6667, 0.3596], ["C", 0.3333, 0.0, 0.3596], ["C", 0.1667, 0.1667, 0.3596], ["C", 0.3333, 0.5, 0.3596], ["C", 0.5, 0.8333, 0.3596], ["C", 0.5, 0.3333, 0.3596], ["C", 0.6667, 0.6667, 0.3596], ["C", 0.8333, 0.0, 0.3596], ["C", 0.6667, 0.1667, 0.3596], ["C", 0.8333, 0.5, 0.3596], ["C", 0.0, 0.8333, 0.3596], ["C", 0.0, 0.3333, 0.3596], ["H", 0.1667, 0.6667, 0.3366], ["H", 0.3333, 0.0, 0.3366], ["H", 0.1667, 0.1667, 0.3366], ["H", 0.3333, 0.5, 0.3366], ["H", 0.5, 0.8333, 0.3366], ["H", 0.5, 0.3333, 0.3366], ["H", 0.6667, 0.6667, 0.3366], ["H", 0.8333, 0.0, 0.3366], ["H", 0.6667, 0.1667, 0.3366], ["H", 0.8333, 0.5, 0.3366], ["H", 0.0, 0.8333, 0.3366], ["H", 0.0, 0.3333, 0.3366], ["Si", 0.0016, 0.5012, 0.9993], ["Si", 0.1674, 0.8354, 0.9976], ["Si", 0.9975, 0.0022, 0.9985], ["Si", 0.1683, 0.34, 0.0017], ["Si", 0.3379, 0.6672, 0.0014], ["Si", 0.3273, 0.1669, 0.0004], ["Si", 0.4978, 0.4938, 0.0018], ["Si", 0.6652, 0.8312, 0.0014], ["Si", 0.5037, 0.9985, 0.001], ["Si", 0.6571, 0.3246, 0.0005], ["Si", 0.8277, 0.6603, 0.9988], ["Si", 0.8368, 0.1722, 0.0002], ["C", 0.168, 0.669, 0.0125], ["C", 0.3333, 0.0003, 0.0123], ["C", 0.1623, 0.1671, 0.0135], ["C", 0.3355, 0.5012, 0.0151], ["C", 0.5009, 0.833, 0.015], ["C", 0.4956, 0.3283, 0.0148], ["C", 0.666, 0.6641, 0.0138], ["C", 0.8331, 0.0014, 0.013], ["C", 0.6677, 0.1658, 0.0142], ["C", 0.83, 0.4956, 0.0123], ["C", 0.9979, 0.8325, 0.0111], ["C", 0.0007, 0.3368, 0.0141], ["Si", 0.1668, 0.6673, 0.0536], ["Si", 0.3331, 0.9998, 0.0536], ["Si", 0.1654, 0.1664, 0.0541], ["Si", 0.3338, 0.5003, 0.0549], ["Si", 0.5001, 0.8333, 0.0548], ["Si", 0.499, 0.332, 0.0547], ["Si", 0.6668, 0.6661, 0.0542], ["Si", 0.8337, 0.0005, 0.0539], ["Si", 0.6671, 0.1666, 0.0544], ["Si", 0.8326, 0.4989, 0.0536], ["Si", 0.9995, 0.8331, 0.0531], ["Si", 0.9998, 0.3341, 0.0543], ["C", 0.1667, 0.5, 0.0676], ["C", 0.3333, 0.8333, 0.0676], ["C", 0.1667, 1.0, 0.0676], ["C", 0.3333, 0.3333, 0.0676], ["C", 0.5, 0.6667, 0.0676], ["C", 0.5, 0.1667, 0.0676], ["C", 0.6667, 0.5, 0.0676], ["C", 0.8333, 0.8333, 0.0676], ["C", 0.6667, 1.0, 0.0676], ["C", 0.8333, 0.3333, 0.0676], ["C", 0.0, 0.6667, 0.0676], ["C", 0.0, 0.1667, 0.0676], ["Si", 0.1667, 0.5, 0.1084], ["Si", 0.3333, 0.8333, 0.1084], ["Si", 0.1667, 1.0, 0.1084], ["Si", 0.3333, 0.3333, 0.1084], ["Si", 0.5, 0.6667, 0.1084], ["Si", 0.5, 0.1667, 0.1084], ["Si", 0.6667, 0.5, 0.1084], ["Si", 0.8333, 0.8333, 0.1084], ["Si", 0.6667, 1.0, 0.1084], ["Si", 0.8333, 0.3333, 0.1084], ["Si", 0.0, 0.6667, 0.1084], ["Si", 0.0, 0.1667, 0.1084], ["C", 0.1667, 0.6667, 0.122], ["C", 0.3333, 0.0, 0.122], ["C", 0.1667, 0.1667, 0.122], ["C", 0.3333, 0.5, 0.122], ["C", 0.5, 0.8333, 0.122], ["C", 0.5, 0.3333, 0.122], ["C", 0.6667, 0.6667, 0.122], ["C", 0.8333, 0.0, 0.122], ["C", 0.6667, 0.1667, 0.122], ["C", 0.8333, 0.5, 0.122], ["C", 0.0, 0.8333, 0.122], ["C", 0.0, 0.3333, 0.122], ["Si", 0.1667, 0.6667, 0.1626], ["Si", 0.3333, 0.0, 0.1626], ["Si", 0.1667, 0.1667, 0.1626], ["Si", 0.3333, 0.5, 0.1626], ["Si", 0.5, 0.8333, 0.1626], ["Si", 0.5, 0.3333, 0.1626], ["Si", 0.6667, 0.6667, 0.1626], ["Si", 0.8333, 0.0, 0.1626], ["Si", 0.6667, 0.1667, 0.1626], ["Si", 0.8333, 0.5, 0.1626], ["Si", 0.0, 0.8333, 0.1626], ["Si", 0.0, 0.3333, 0.1626], ["C", 1.0, 0.5, 0.1761], ["C", 0.1667, 0.8333, 0.1761], ["C", 0.0, 0.0, 0.1761], ["C", 0.1667, 0.3333, 0.1761], ["C", 0.3333, 0.6667, 0.1761], ["C", 0.3333, 0.1667, 0.1761], ["C", 0.5, 0.5, 0.1761], ["C", 0.6667, 0.8333, 0.1761], ["C", 0.5, 1.0, 0.1761], ["C", 0.6667, 0.3333, 0.1761], ["C", 0.8333, 0.6667, 0.1761], ["C", 0.8333, 0.1667, 0.1761], ["Si", 1.0, 0.5, 0.2168], ["Si", 0.1667, 0.8333, 0.2168], ["Si", 0.0, 0.0, 0.2168], ["Si", 0.1667, 0.3333, 0.2168], ["Si", 0.3333, 0.6667, 0.2168], ["Si", 0.3333, 0.1667, 0.2168], ["Si", 0.5, 0.5, 0.2168], ["Si", 0.6667, 0.8333, 0.2168], ["Si", 0.5, 1.0, 0.2168], ["Si", 0.6667, 0.3333, 0.2168], ["Si", 0.8333, 0.6667, 0.2168], ["Si", 0.8333, 0.1667, 0.2168], ["C", 0.1667, 0.6667, 0.2304], ["C", 0.3333, 0.0, 0.2304], ["C", 0.1667, 0.1667, 0.2304], ["C", 0.3333, 0.5, 0.2304], ["C", 0.5, 0.8333, 0.2304], ["C", 0.5, 0.3333, 0.2304], ["C", 0.6667, 0.6667, 0.2304], ["C", 0.8333, 0.0, 0.2304], ["C", 0.6667, 0.1667, 0.2304], ["C", 0.8333, 0.5, 0.2304], ["C", 0.0, 0.8333, 0.2304], ["C", 0.0, 0.3333, 0.2304], ["H", 0.1667, 0.6667, 0.2535], ["H", 0.3333, 0.0, 0.2535], ["H", 0.1667, 0.1667, 0.2535], ["H", 0.3333, 0.5, 0.2535], ["H", 0.5, 0.8333, 0.2535], ["H", 0.5, 0.3333, 0.2535], ["H", 0.6667, 0.6667, 0.2535], ["H", 0.8333, 0.0, 0.2535], ["H", 0.6667, 0.1667, 0.2535], ["H", 0.8333, 0.5, 0.2535], ["H", 0.0, 0.8333, 0.2535], ["H", 0.0, 0.3333, 0.2535], ["La", 0.8053, 0.433, 0.9336], ["La", 0.2828, 0.9342, 0.7314], ["O", 0.023, 0.8341, 0.7309], ["O", 0.9348, 0.3448, 0.7408], ["O", 0.5727, 0.5383, 0.8373], ["O", 0.3629, 0.9247, 0.7792], ["O", 0.5249, 0.5173, 0.6246], ["La", 0.0068, 0.0296, 0.7278], ["O", 0.8165, 0.6436, 0.963], ["O", 0.3441, 0.6394, 0.8351], ["O", 0.4943, 0.4764, 0.9671], ["O", 0.5181, 0.9964, 0.966], ["O", 0.1733, 0.7937, 0.8414], ["O", 0.4867, 0.3594, 0.7835], ["O", 0.2028, 0.6847, 0.7234], ["O", 0.6756, 0.3289, 0.6273], ["O", 0.1926, 0.4704, 0.7838], ["O", 0.769, 0.9486, 0.7474], ["La", 0.9394, 0.5863, 0.7308], ["La", 0.1593, 0.2253, 0.9333], ["O", 0.1696, 0.8392, 0.9616], ["La", 0.7295, 0.5706, 0.7963], ["La", 0.9509, 0.6355, 0.8619], ["O", 0.846, 0.1854, 0.9649], ["O", 0.157, 0.443, 0.6823], ["La", 0.942, 0.3203, 0.6579], ["O", 0.3536, 0.6705, 0.9664], ["La", 0.5044, 0.6243, 0.9359], ["O", 0.9989, 0.0502, 0.6794], ["O", 0.7305, 0.1055, 0.6809], ["O", 0.0162, 0.6381, 0.9079], ["O", 0.9973, 0.1876, 0.8828], ["O", 0.9651, 0.5856, 0.7837], ["La", 0.6271, 0.7058, 0.7299], ["La", 0.7006, 0.749, 0.8652], ["O", 0.9259, 0.5332, 0.6812], ["O", 0.5672, 0.6757, 0.7806], ["O", 0.9958, 0.0095, 0.9622], ["La", 0.4285, 0.0997, 0.9344], ["La", 0.5029, 0.1599, 0.801], ["O", 0.3077, 0.1643, 0.9652], ["O", 0.9806, 0.9905, 0.6227], ["La", 0.9238, 0.3462, 0.7966], ["O", 0.8255, 0.1433, 0.6234], ["La", 0.1807, 0.6904, 0.6608], ["Y", 0.2021, 0.6754, 0.9363], ["Y", 0.3872, 0.4828, 0.8066], ["O", 0.1568, 0.3238, 0.6268], ["La", 0.4744, 0.3294, 0.7305], ["La", 0.5185, 0.1339, 0.6626], ["La", 0.3975, 0.8667, 0.8642], ["O", 0.6825, 0.2065, 0.9053], ["La", 0.7235, 0.1332, 0.7316], ["O", 0.9866, 0.4352, 0.8483], ["La", 0.194, 0.4707, 0.7322], ["O", 0.7104, 0.5316, 0.8916], ["O", 0.2802, 0.5383, 0.9092], ["O", 0.3425, 0.2294, 0.9038], ["O", 0.8333, 0.6964, 0.6238], ["O", 0.3307, 0.1654, 0.6269], ["La", 0.9388, 0.8175, 0.9299], ["O", 0.7169, 0.8205, 0.9117], ["La", 0.777, 0.1918, 0.8611], ["O", 0.275, 0.2978, 0.8401], ["O", 0.9592, 0.8591, 0.8785], ["O", 0.3327, 0.6557, 0.628], ["La", 0.7259, 0.5385, 0.6588], ["O", 0.2417, 0.1411, 0.7376], ["O", 0.1768, 0.3623, 0.967], ["O", 0.5172, 0.1355, 0.7202], ["O", 0.1535, 0.8352, 0.6252], ["O", 0.4108, 0.5041, 0.7155], ["O", 0.6318, 0.3012, 0.9654], ["O", 0.009, 0.5101, 0.6256], ["O", 0.3822, 0.8718, 0.9116], ["O", 0.275, 0.9405, 0.6788], ["La", 0.1855, 0.4337, 0.8668], ["La", 0.2142, 0.7037, 0.8], ["O", 0.7221, 0.3663, 0.822], ["O", 0.6454, 0.9356, 0.8507], ["O", 0.8391, 0.8175, 0.8208], ["La", 0.7768, 0.9364, 0.6533], ["La", 0.3518, 0.4405, 0.6595], ["La", 0.0509, 0.0608, 0.8471], ["O", 0.6619, 0.8258, 0.9664], ["O", 0.7085, 0.5474, 0.7411], ["O", 0.6956, 0.139, 0.7827], ["O", 0.5007, 0.3421, 0.6785], ["La", 0.5107, 0.3354, 0.8671], ["O", 0.6915, 0.7304, 0.6812], ["O", 0.0083, 0.5113, 0.9638], ["O", 0.4942, 0.1108, 0.8496], ["La", 0.7043, 0.0125, 0.935], ["Y", 0.1463, 0.0087, 0.6515], ["La", 0.7087, 0.9231, 0.7997], ["O", 0.5013, 0.9848, 0.6259], ["O", 0.9163, 0.137, 0.8201]]}, "definitions": "The barrier for holes is the channel's valence edge less the insulator's, and that for electrons is the insulator's conduction edge less the channel's. By our own rule, the glass's valence edge passes over one filled level for every 20 anions, which in oxides usually puts it 0.2 to 0.7 eV under the highest, and with nitrogen can put it further. Its conduction edge passes over up to as many empty levels that are spread over fewer than ten atoms.", "notes_on_the_results": {"caveats": ["Half or more of this design's stacks partly crystallised, so its mean barriers aren't those of a wholly amorphous insulator."]}, "run_times": ["r²SCAN and HSE06 on the channel's crystal (8 atoms): 8 s on 16 vCPUs (Intel Xeon).", "melt, quench and vibrations of the glass with PET-MAD, 6 runs (95 atoms): 1,788 to 1,852 s each on 4 vCPUs (AMD EPYC).", "r²SCAN relaxation of the glass in the DFT code, 6 runs (95 atoms): 297 to 774 s each on 16 vCPUs (AMD EPYC, Intel Xeon).", "levels of the glass in the DFT code, once with HSE06 and twice with dielectric-dependent PBE0, 6 runs (95 atoms): 332 to 578 s each on 16 vCPUs (AMD EPYC, Intel Xeon).", "melt and quench of the insulator on the channel with PET-MAD, 10 runs (265 atoms): 1,187 to 1,265 s each on 16 vCPUs (AMD EPYC).", "r²SCAN relaxation of the stack in the DFT code, 10 runs (361 atoms): 265 to 736 s each on 16 vCPUs (AMD EPYC, Intel Xeon)."]}